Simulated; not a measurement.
{"material": "β-AlIn₀.₅Ga₀.₅O₃/β-Al₀.₅In₀.₅GaO₃ on β-AlIn₀.₅Ga₀.₅O₃(010)", "family": "junctions of β-Ga₂O₃'s alloys", "design": {"substrate": "beta-AlIn0.5Ga0.5O3", "face": "010", "first": "beta-AlIn0.5Ga0.5O3", "second": "beta-Al0.5In0.5GaO3"}, "junction": "β-AlIn₀.₅Ga₀.₅O₃/β-Al₀.₅In₀.₅GaO₃ on β-AlIn₀.₅Ga₀.₅O₃(010)", "structure": "β-gallia", "substrate": "β-AlIn₀.₅Ga₀.₅O₃", "face": "(010)", "method": {"program": "dft", "version": "0.2.0 for most permittivities and relaxations of superlattices", "settings": "PAW at 520 eV. Each layer is relaxed in r²SCAN as a strained bulk crystal. Its band edges are those of a dielectric-dependent hybrid, which is PBE0 with its share of exact exchange set once to the inverse of the layer's electronic permittivity in r²SCAN. r²SCAN adds the shifts from a finer k-mesh and from spin–orbit coupling. The potentials at the atoms of an r²SCAN superlattice line up the two layers, whose middles are held while the interfaces relax, and the barriers are the mean of its two interfaces'."}, "check_against_measurements": {"summary": "The barrier for electrons was compared with 10 measured junctions of β-(Al,Ga)₂O₃ on β-Ga₂O₃ (Bhuiyan et al., 2020, 2021 and 2023; Wakabayashi et al., 2018), each a valence offset from photoemission plus measured gaps, with up to 52% Al, which was rounded to eighths. Its mean error was 0.07 eV in a value and 0.12 eV in a change between two junctions, but nine of the ten come from one laboratory and are uncertain by 0.15 to 0.2 eV, and four are on (100), which isn't offered here since its calculated value depends by up to 0.2 eV on where the alloy's cell is cut. The barrier for holes, on which the type of alignment rests, failed its check, and the face's effect, alloys with In or more Al, other substrates and the gaps are unchecked.", "properties": {"barrier for electrons": {"bar": "met", "least_change_taken_as_resolved": "0.2 eV"}}, "failed": {"barrier for holes": "an error in a change of 0.133 eV, against a bar of 0.06 and 0.125 for predicting no change"}}, "warnings": "An alloy is one small ordered cell, the interfaces are undoped, and the atoms don't vibrate. Whether a layer could be grown, or would relax its strain, separate or take another structure, is untested.", "definitions": "The barrier for electrons is the second layer's conduction edge less the first's, and that for holes is the first's valence edge less the second's. Of the four methods, the last is the result, and the only one that the check against measurements speaks of. The substrate only sets the lattice in the plane. Strain is positive under tension, against a lattice that in an alloy is interpolated linearly between calculated ones.", "barriers_from_the_first_layer_into_the_second_eV": {"r²SCAN": {"electrons": -0.146, "holes": -0.141}, "HSE06": {"electrons": -0.116, "holes": -0.169}, "dielectric-dependent hybrid": {"electrons": -0.164, "holes": -0.279}, "that hybrid with spin–orbit coupling": {"electrons": -0.164, "holes": -0.279}}, "calculated_alignment": "straddling (type I)", "layers": [{"material": "β-AlIn₀.₅Ga₀.₅O₃", "is_an_ordered_model_of_an_alloy": true, "strains_along_the_cell_vectors_in_the_plane_percent": [0.0, 0.0], "principal_strains_in_the_plane_percent": [0.0, 0.0], "strain_along_the_growth_percent": 0.36, "mean_bonds_A": {"In–O": 2.137, "Al–O": 1.979, "Al–O in tetrahedra": 1.792, "Ga–O in tetrahedra": 1.835}, "electronic_permittivity_r2scan": 3.44, "share_of_exact_exchange": 0.291, "orbitals_of_the_edges_r2scan": {"valence": {"O 2p": 0.969, "Al 3p": 0.018}, "conduction": {"O 2s": 0.265, "O 2p": 0.129, "In 5s": 0.235, "In 5p": 0.021, "Al 3s": 0.104, "Al 3p": 0.01, "Ga 4s": 0.233}}, "gap_eV": {"r²SCAN": 2.928, "HSE06": 4.001, "dielectric-dependent hybrid": 5.134, "that hybrid with spin–orbit coupling": 5.136}, "structure_before_relaxing_A": {"symbols": ["O", "O", "O", "O", "O", "O", "O", "O", "O", "O", "O", "O", "In", "In", "Al", "Al", "Al", "Al", "Ga", "Ga"], "cell": [[5.819, 0.0, 0.0], [-2.779204, 12.079406, 0.0], [0.0, 0.0, 3.068]], "positions": [[0.181521, 1.993102, 0.0], [2.795295, 2.089737, 0.0], [0.116998, 5.991385, 0.0], [2.922798, 6.088021, 0.0], [0.244502, 9.989669, 0.0], [2.858275, 10.086304, 0.0], [4.3124, 0.048318, 1.534], [1.634103, 3.949966, 1.534], [4.247877, 4.046601, 1.534], [-1.20808, 8.032805, 1.534], [1.405693, 8.12944, 1.534], [-1.272604, 12.031088, 1.534], [3.046905, 4.106998, 0.0], [-0.007108, 7.972408, 0.0], [1.382493, 1.932705, 1.534], [1.657303, 10.146701, 1.534], [4.375977, 1.087147, 0.0], [-1.33618, 10.99226, 0.0], [0.053422, 4.952557, 1.534], [2.986375, 7.12685, 1.534]]}, "structure_after_relaxing_A": {"symbols": ["O", "O", "O", "O", "O", "O", "O", "O", "O", "O", "O", "O", "In", "In", "Al", "Al", "Al", "Al", "Ga", "Ga"], "cell": [[5.819, 0.0, 0.0], [-2.779204, 12.079406, 0.0], [0.0, 0.0, 3.079194]], "positions": [[0.170277, 1.745842, 0.0], [2.750818, 1.848181, 0.0], [0.144945, 5.890488, 0.0], [2.894851, 6.188918, -0.0], [0.288978, 10.231225, -0.0], [2.86952, 10.333564, -0.0], [4.333233, 0.110347, 1.539597], [1.476904, 3.695236, 1.539597], [4.344047, 3.929458, 1.539597], [-1.304251, 8.149948, 1.539597], [1.562893, 8.38417, 1.539597], [-1.293437, 11.969059, 1.539597], [2.964664, 4.017843, -0.0], [0.075132, 8.061563, 0.0], [1.314176, 1.727732, 1.539597], [1.72562, 10.351674, 1.539597], [4.361218, 1.000508, -0.0], [-1.321421, 11.078898, 0.0], [0.050534, 4.875117, 1.539597], [2.989263, 7.204289, 1.539597]]}}, {"material": "β-Al₀.₅In₀.₅GaO₃", "is_an_ordered_model_of_an_alloy": true, "strains_along_the_cell_vectors_in_the_plane_percent": [-0.82, -0.89], "principal_strains_in_the_plane_percent": [-0.93, -0.8], "strain_along_the_growth_percent": 0.54, "mean_bonds_A": {"In–O": 2.135, "Al–O": 1.967, "Ga–O in tetrahedra": 1.843}, "electronic_permittivity_r2scan": 3.62, "share_of_exact_exchange": 0.276, "orbitals_of_the_edges_r2scan": {"valence": {"O 2p": 0.985, "Ga 3d": 0.01}, "conduction": {"O 2s": 0.28, "O 2p": 0.089, "In 5s": 0.222, "In 5p": 0.011, "Al 3s": 0.074, "Ga 4s": 0.313, "Ga 4p": 0.007}}, "gap_eV": {"r²SCAN": 2.641, "HSE06": 3.716, "dielectric-dependent hybrid": 4.692, "that hybrid with spin–orbit coupling": 4.693}, "structure_before_relaxing_A": {"symbols": ["O", "O", "O", "O", "O", "O", "O", "O", "O", "O", "O", "O", "In", "In", "Al", "Al", "Ga", "Ga", "Ga", "Ga"], "cell": [[5.819, 0.0, 0.0], [-2.779204, 12.079406, 0.0], [0.0, 0.0, 3.116197]], "positions": [[0.181521, 1.993102, 0.0], [2.795295, 2.089737, 0.0], [0.116998, 5.991385, 0.0], [2.922798, 6.088021, 0.0], [0.244502, 9.989669, 0.0], [2.858275, 10.086304, 0.0], [4.3124, 0.048318, 1.558098], [1.634103, 3.949966, 1.558098], [4.247877, 4.046601, 1.558098], [-1.20808, 8.032805, 1.558098], [1.405693, 8.12944, 1.558098], [-1.272604, 12.031088, 1.558098], [3.046905, 4.106998, 0.0], [-0.007108, 7.972408, 0.0], [1.382493, 1.932705, 1.558098], [1.657303, 10.146701, 1.558098], [4.375977, 1.087147, 0.0], [-1.33618, 10.99226, 0.0], [0.053422, 4.952557, 1.558098], [2.986375, 7.12685, 1.558098]]}, "structure_after_relaxing_A": {"symbols": ["O", "O", "O", "O", "O", "O", "O", "O", "O", "O", "O", "O", "In", "In", "Al", "Al", "Ga", "Ga", "Ga", "Ga"], "cell": [[5.819, 0.0, 0.0], [-2.779204, 12.079406, 0.0], [0.0, 0.0, 3.116616]], "positions": [[0.200188, 1.836339, 0.0], [2.708718, 1.902434, 0.0], [0.139692, 5.869799, -0.0], [2.900105, 6.209607, 0.0], [0.331078, 10.176972, 0.0], [2.839608, 10.243067, 0.0], [4.340485, 0.032762, 1.558308], [1.498075, 3.737742, 1.558308], [4.335027, 3.945863, 1.558308], [-1.29523, 8.133544, 1.558308], [1.541721, 8.341664, 1.558308], [-1.300689, 12.046644, 1.558308], [2.974305, 4.055459, 0.0], [0.065491, 8.023947, 0.0], [1.322176, 1.790908, 1.558308], [1.717621, 10.288498, 1.558308], [4.362267, 1.019076, 0.0], [-1.32247, 11.06033, 0.0], [0.04881, 4.876449, 1.558308], [2.990987, 7.202957, 1.558308]]}}], "superlattice": {"thicknesses_A": {"β-Al₀.₅In₀.₅GaO₃": 10.9, "β-AlIn₀.₅Ga₀.₅O₃": 10.8}, "atoms_held": [2, 5, 9, 12, 16, 19, 22, 25, 29, 32, 36, 39, 44, 47, 50, 53, 58, 61, 64, 67, 71, 74, 78, 81, 85, 88, 93, 96, 100, 103, 107, 110, 113, 116, 121, 124, 127, 130, 135, 138], "structure_before_relaxing_A": {"symbols": ["O", "O", "O", "O", "O", "O", "O", "O", "O", "O", "O", "O", "O", "O", "O", "O", "O", "O", "O", "O", "O", "O", "O", "O", "O", "O", "O", "O", "O", "O", "O", "O", "O", "O", "O", "O", "O", "O", "O", "O", "O", "O", "In", "In", "In", "In", "In", "In", "In", "Al", "Al", "Al", "Al", "Al", "Al", "Al", "Ga", "Ga", "Ga", "Ga", "Ga", "Ga", "Ga", "Ga", "Ga", "Ga", "Ga", "Ga", "Ga", "Ga", "O", "O", "O", "O", "O", "O", "O", "O", "O", "O", "O", "O", "O", "O", "O", "O", "O", "O", "O", "O", "O", "O", "O", "O", "O", "O", "O", "O", "O", "O", "O", "O", "O", "O", "O", "O", "O", "O", "O", "O", "O", "O", "In", "In", "In", "In", "In", "In", "In", "Al", "Al", "Al", "Al", "Al", "Al", "Al", "Al", "Al", "Al", "Al", "Al", "Al", "Al", "Ga", "Ga", "Ga", "Ga", "Ga", "Ga", "Ga"], "cell": [[5.819, 0.0, 0.0], [-2.779204, 12.079406, 0.0], [0.0, 0.0, 21.685335]], "positions": [[0.200188, 1.836339, 0.0], [0.200188, 1.836339, 3.116616], [0.200188, 1.836339, 6.233232], [0.200188, 1.836339, 9.349848], [2.708718, 1.902434, 3.116616], [2.708718, 1.902434, 6.233232], [2.708718, 1.902434, 9.349848], [0.139692, 5.869799, 0.0], [0.139692, 5.869799, 3.116616], [0.139692, 5.869799, 6.233232], [0.139692, 5.869799, 9.349848], [2.900105, 6.209607, 3.116616], [2.900105, 6.209607, 6.233232], [2.900105, 6.209607, 9.349848], [0.331078, 10.176972, 0.0], [0.331078, 10.176972, 3.116616], [0.331078, 10.176972, 6.233232], [0.331078, 10.176972, 9.349848], [2.839608, 10.243067, 3.116616], [2.839608, 10.243067, 6.233232], [2.839608, 10.243067, 9.349848], [4.340485, 0.032762, 1.558308], [4.340485, 0.032762, 4.674924], [4.340485, 0.032762, 7.79154], [1.498075, 3.737742, 1.558308], [1.498075, 3.737742, 4.674924], [1.498075, 3.737742, 7.79154], [1.498075, 3.737742, 10.908156], [4.335027, 3.945863, 1.558308], [4.335027, 3.945863, 4.674924], [4.335027, 3.945863, 7.79154], [-1.29523, 8.133544, 1.558308], [-1.29523, 8.133544, 4.674924], [-1.29523, 8.133544, 7.79154], [-1.29523, 8.133544, 10.908156], [1.541721, 8.341664, 1.558308], [1.541721, 8.341664, 4.674924], [1.541721, 8.341664, 7.79154], [-1.300689, 12.046644, 1.558308], [-1.300689, 12.046644, 4.674924], [-1.300689, 12.046644, 7.79154], [-1.300689, 12.046644, 10.908156], [2.974305, 4.055459, 0.0], [2.974305, 4.055459, 3.116616], [2.974305, 4.055459, 6.233232], [2.974305, 4.055459, 9.349848], [0.065491, 8.023947, 3.116616], [0.065491, 8.023947, 6.233232], [0.065491, 8.023947, 9.349848], [1.322176, 1.790908, 1.558308], [1.322176, 1.790908, 4.674924], [1.322176, 1.790908, 7.79154], [1.717621, 10.288498, 1.558308], [1.717621, 10.288498, 4.674924], [1.717621, 10.288498, 7.79154], [1.717621, 10.288498, 10.908156], [4.362267, 1.019076, 0.0], [4.362267, 1.019076, 3.116616], [4.362267, 1.019076, 6.233232], [4.362267, 1.019076, 9.349848], [-1.32247, 11.06033, 3.116616], [-1.32247, 11.06033, 6.233232], [-1.32247, 11.06033, 9.349848], [0.04881, 4.876449, 1.558308], [0.04881, 4.876449, 4.674924], [0.04881, 4.876449, 7.79154], [2.990987, 7.202957, 1.558308], [2.990987, 7.202957, 4.674924], [2.990987, 7.202957, 7.79154], [2.990987, 7.202957, 10.908156], [0.170277, 1.745842, 12.447753], [0.170277, 1.745842, 15.526947], [0.170277, 1.745842, 18.606141], [2.750818, 1.848181, 12.447753], [2.750818, 1.848181, 15.526947], [2.750818, 1.848181, 18.606141], [2.750818, 1.848181, 0.0], [0.144945, 5.890488, 12.447753], [0.144945, 5.890488, 15.526947], [0.144945, 5.890488, 18.606141], [2.894851, 6.188918, 12.447753], [2.894851, 6.188918, 15.526947], [2.894851, 6.188918, 18.606141], [2.894851, 6.188918, 0.0], [0.288978, 10.231225, 12.447753], [0.288978, 10.231225, 15.526947], [0.288978, 10.231225, 18.606141], [2.86952, 10.333564, 12.447753], [2.86952, 10.333564, 15.526947], [2.86952, 10.333564, 18.606141], [2.86952, 10.333564, 0.0], [4.333233, 0.110347, 10.908156], [4.333233, 0.110347, 13.98735], [4.333233, 0.110347, 17.066544], [4.333233, 0.110347, 20.145738], [1.476904, 3.695236, 13.98735], [1.476904, 3.695236, 17.066544], [1.476904, 3.695236, 20.145738], [4.344047, 3.929458, 10.908156], [4.344047, 3.929458, 13.98735], [4.344047, 3.929458, 17.066544], [4.344047, 3.929458, 20.145738], [-1.304251, 8.149948, 13.98735], [-1.304251, 8.149948, 17.066544], [-1.304251, 8.149948, 20.145738], [1.562893, 8.38417, 10.908156], [1.562893, 8.38417, 13.98735], [1.562893, 8.38417, 17.066544], [1.562893, 8.38417, 20.145738], [-1.293437, 11.969059, 13.98735], [-1.293437, 11.969059, 17.066544], [-1.293437, 11.969059, 20.145738], [2.964664, 4.017843, 12.447753], [2.964664, 4.017843, 15.526947], [2.964664, 4.017843, 18.606141], [0.075132, 8.061563, 12.447753], [0.075132, 8.061563, 15.526947], [0.075132, 8.061563, 18.606141], [0.075132, 8.061563, 0.0], [1.314176, 1.727732, 10.908156], [1.314176, 1.727732, 13.98735], [1.314176, 1.727732, 17.066544], [1.314176, 1.727732, 20.145738], [1.72562, 10.351674, 13.98735], [1.72562, 10.351674, 17.066544], [1.72562, 10.351674, 20.145738], [4.361218, 1.000508, 12.447753], [4.361218, 1.000508, 15.526947], [4.361218, 1.000508, 18.606141], [-1.321421, 11.078898, 12.447753], [-1.321421, 11.078898, 15.526947], [-1.321421, 11.078898, 18.606141], [-1.321421, 11.078898, 0.0], [0.050534, 4.875117, 10.908156], [0.050534, 4.875117, 13.98735], [0.050534, 4.875117, 17.066544], [0.050534, 4.875117, 20.145738], [2.989263, 7.204289, 13.98735], [2.989263, 7.204289, 17.066544], [2.989263, 7.204289, 20.145738]]}, "structure_after_relaxing_A": {"symbols": ["O", "O", "O", "O", "O", "O", "O", "O", "O", "O", "O", "O", "O", "O", "O", "O", "O", "O", "O", "O", "O", "O", "O", "O", "O", "O", "O", "O", "O", "O", "O", "O", "O", "O", "O", "O", "O", "O", "O", "O", "O", "O", "In", "In", "In", "In", "In", "In", "In", "Al", "Al", "Al", "Al", "Al", "Al", "Al", "Ga", "Ga", "Ga", "Ga", "Ga", "Ga", "Ga", "Ga", "Ga", "Ga", "Ga", "Ga", "Ga", "Ga", "O", "O", "O", "O", "O", "O", "O", "O", "O", "O", "O", "O", "O", "O", "O", "O", "O", "O", "O", "O", "O", "O", "O", "O", "O", "O", "O", "O", "O", "O", "O", "O", "O", "O", "O", "O", "O", "O", "O", "O", "O", "O", "In", "In", "In", "In", "In", "In", "In", "Al", "Al", "Al", "Al", "Al", "Al", "Al", "Al", "Al", "Al", "Al", "Al", "Al", "Al", "Ga", "Ga", "Ga", "Ga", "Ga", "Ga", "Ga"], "cell": [[5.819, 0.0, 0.0], [-2.779204, 12.079406, 0.0], [0.0, 0.0, 21.685335]], "positions": [[0.203833, 1.814533, 0.004266], [0.206512, 1.821057, 3.113236], [0.200188, 1.836339, 6.233232], [0.204638, 1.809556, 9.354588], [2.705513, 1.894973, 3.112774], [2.708718, 1.902434, 6.233232], [2.703398, 1.88772, 9.350435], [0.139941, 5.886302, 0.017466], [0.136443, 5.875972, 3.121098], [0.139692, 5.869799, 6.233232], [0.14321, 5.875268, 9.341632], [2.892975, 6.207801, 3.119836], [2.900105, 6.209607, 6.233232], [2.896233, 6.202837, 9.341116], [0.280909, 10.21855, 0.010656], [0.332495, 10.183678, 3.123177], [0.331078, 10.176972, 6.233232], [0.335719, 10.191536, 9.351712], [2.841081, 10.254038, 3.115843], [2.839608, 10.243067, 6.233232], [2.833743, 10.270323, 9.354931], [4.333345, 0.042613, 1.560634], [4.340485, 0.032762, 4.674924], [4.338257, 0.037689, 7.793643], [1.489485, 3.731354, 1.564873], [1.498075, 3.737742, 4.674924], [1.492887, 3.73176, 7.791156], [1.487208, 3.715081, 10.906841], [4.334247, 3.941014, 1.563399], [4.335027, 3.945863, 4.674924], [4.333759, 3.942015, 7.791486], [-1.30008, 8.140423, 1.569435], [-1.29523, 8.133544, 4.674924], [-1.293692, 8.137294, 7.792186], [-1.299593, 8.141244, 10.88978], [1.548739, 8.362729, 1.553498], [1.541721, 8.341664, 4.674924], [1.546825, 8.347322, 7.791789], [-1.301414, 12.013071, 1.507953], [-1.300689, 12.046644, 4.674924], [-1.298968, 12.041817, 7.793854], [-1.296723, 12.007695, 10.955429], [2.961008, 4.048566, 0.013313], [2.970752, 4.051618, 3.117501], [2.974305, 4.055459, 6.233232], [2.965496, 4.04379, 9.345144], [0.067964, 8.033591, 3.118258], [0.065491, 8.023947, 6.233232], [0.074423, 8.03498, 9.345742], [1.325787, 1.767985, 1.555951], [1.322176, 1.790908, 4.674924], [1.321106, 1.783003, 7.792318], [1.727234, 10.305914, 1.553096], [1.717621, 10.288498, 4.674924], [1.718387, 10.295984, 7.791699], [1.720287, 10.32122, 10.915141], [4.359922, 1.018049, -0.002915], [4.362505, 1.019221, 3.11965], [4.362267, 1.019076, 6.233232], [4.359321, 1.009629, 9.362841], [-1.319592, 11.070757, 3.103225], [-1.32247, 11.06033, 6.233232], [-1.320384, 11.068614, 9.363062], [0.045098, 4.879131, 1.565761], [0.04881, 4.876449, 4.674924], [0.046034, 4.87573, 7.789198], [2.988449, 7.20674, 1.56794], [2.990987, 7.202957, 4.674924], [2.993968, 7.204043, 7.789235], [2.990331, 7.203152, 10.893029], [0.164347, 1.772084, 12.452598], [0.170277, 1.745842, 15.526947], [0.171104, 1.755713, 18.605801], [2.75591, 1.863726, 12.449146], [2.750818, 1.848181, 15.526947], [2.752367, 1.855271, 18.612958], [2.701619, 1.890913, 0.008529], [0.142104, 5.882944, 12.439021], [0.144945, 5.890488, 15.526947], [0.138642, 5.888526, 18.609275], [2.897162, 6.194971, 12.439582], [2.894851, 6.188918, 15.526947], [2.890699, 6.195783, 18.610877], [2.893857, 6.205942, 0.017493], [0.283701, 10.215429, 12.447206], [0.288978, 10.231225, 15.526947], [0.285881, 10.222774, 18.601967], [2.87476, 10.307767, 12.452536], [2.86952, 10.333564, 15.526947], [2.876237, 10.318064, 18.602537], [2.873324, 10.312301, 0.005274], [4.336472, 0.071435, 10.955569], [4.334464, 0.106669, 13.989259], [4.333233, 0.110347, 17.066544], [4.332075, 0.075002, 20.096389], [1.481874, 3.700152, 13.987563], [1.476904, 3.695236, 17.066544], [1.483451, 3.716011, 20.140554], [4.338692, 3.937944, 10.889641], [4.345047, 3.933648, 13.987647], [4.344047, 3.929458, 17.066544], [4.338414, 3.937476, 20.156991], [-1.304851, 8.14571, 13.986831], [-1.304251, 8.149948, 17.066544], [-1.304223, 8.144548, 20.151278], [1.552687, 8.362263, 10.906722], [1.558106, 8.378886, 13.986951], [1.562893, 8.38417, 17.066544], [1.554724, 8.379024, 20.152587], [-1.29483, 11.972765, 13.9889], [-1.293437, 11.969059, 17.066544], [-1.298686, 11.9765, 20.147488], [2.972519, 4.029978, 12.443406], [2.964664, 4.017843, 15.526947], [2.966825, 4.028449, 18.607887], [0.067775, 8.048402, 12.44289], [0.075132, 8.061563, 15.526947], [0.072166, 8.057314, 18.607384], [0.063188, 8.053543, 0.013588], [1.317619, 1.758192, 10.914574], [1.315069, 1.734285, 13.987326], [1.314176, 1.727732, 17.066544], [1.32457, 1.743563, 20.13993], [1.725093, 10.344613, 13.988304], [1.72562, 10.351674, 17.066544], [1.730515, 10.330101, 20.143451], [4.362631, 1.010724, 12.460732], [4.361218, 1.000508, 15.526947], [4.363129, 1.010224, 18.593989], [-1.322978, 11.067877, 12.460261], [-1.321421, 11.078898, 15.526947], [-1.320534, 11.076472, 18.607569], [-1.323411, 11.07607, -0.002957], [0.049514, 4.874798, 10.892953], [0.053419, 4.875874, 13.985183], [0.050534, 4.875117, 17.066544], [0.047795, 4.878789, 20.155288], [2.986809, 7.203756, 13.985156], [2.989263, 7.204289, 17.066544], [2.98572, 7.207628, 20.153477]]}}, "run_times": ["r²SCAN relaxation of a strained layer in the DFT code, 2 runs (20 atoms): 27 s each on 16 vCPUs (AMD EPYC).", "r²SCAN bands and permittivity of a strained layer in the DFT code, 2 runs (20 atoms): 97 to 141 s each on 16 vCPUs (Intel Xeon).", "r²SCAN, HSE06, dielectric-dependent hybrid and spin–orbit levels of a strained layer in the DFT code, 2 runs (20 atoms): 65 to 66 s each on 16 vCPUs (AMD EPYC).", "r²SCAN relaxation of the superlattice (140 atoms): 168 s on 16 vCPUs (AMD EPYC)."]}